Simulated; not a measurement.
{"formula": "GeSi15", "space_group": "P-1", "property": "electric field gradients and quadrupole couplings", "method": {"name": "r²SCAN", "program": "dft", "known_error": "In our tests on 74 crystals, 83 quadrupole couplings of various elements lay typically 10% from the measured ones, and within 25% four times in five, though small ones can be far off."}, "notes": ["The gradients are for atoms at rest. Vzz is the tensor's principal value of largest size. A coupling is the size of eQVzz/h, for the isotope's tabulated quadrupole moment Q (Stone, IAEA, INDC(NDS)-0833, 2021). A site's number counts its element's sites in the structure's order."], "caution": "Some of these results are doubtful; see the notes after them.", "values": {"sites": {"Ge": {"Vzz_1e21_V_per_m2": 2.13, "asymmetry": 0.02, "Vzz_axis": "towards a neighbouring Ge", "isotope": "73Ge", "quadrupole_coupling_size_MHz": 10.1, "highest_NQR_line_MHz": 1.68}, "Si1": {"Vzz_1e21_V_per_m2": 0.76, "asymmetry": 0.11}, "Si2": {"Vzz_1e21_V_per_m2": 0.75, "asymmetry": 0.05}, "Si3": {"Vzz_1e21_V_per_m2": 0.046, "asymmetry": 0.61}, "Si4": {"Vzz_1e21_V_per_m2": -0.031, "asymmetry": 0.49}, "Si5": {"Vzz_1e21_V_per_m2": 0.061, "asymmetry": 0.03}, "Si6": {"Vzz_1e21_V_per_m2": 0.104, "asymmetry": 0.08}, "Si7": {"Vzz_1e21_V_per_m2": 0.072, "asymmetry": 0.6}, "Si8": {"Vzz_1e21_V_per_m2": -0.123, "asymmetry": 0.81}, "Si9": {"Vzz_1e21_V_per_m2": -0.04, "asymmetry": 0.49}, "Si10": {"Vzz_1e21_V_per_m2": 0.109, "asymmetry": 0.6}, "Si11": {"Vzz_1e21_V_per_m2": -0.094, "asymmetry": 0.82}, "Si12": {"Vzz_1e21_V_per_m2": -0.068, "asymmetry": 0.97}, "Si13": {"Vzz_1e21_V_per_m2": -0.061, "asymmetry": 0.57}, "Si14": {"Vzz_1e21_V_per_m2": -0.116, "asymmetry": 0.98}, "Si15": {"Vzz_1e21_V_per_m2": 0.76, "asymmetry": 0.08}}}, "structure": {"cell": {"a": 8.628, "b": 9.451, "c": 9.451, "alpha": 70.53, "beta": 68.59, "gamma": 68.58}, "sites": [["Ge", "2i", 0.1288, 0.4033, 0.0324], ["Si", "2i", 0.1255, 0.1518, 0.0313], ["Si", "2i", 0.1255, 0.4058, 0.2857], ["Si", "2i", 0.1242, 0.657, 0.2814], ["Si", "2i", 0.1247, 0.9062, 0.5314], ["Si", "2i", 0.1262, 0.1561, 0.7804], ["Si", "2i", 0.1254, 0.6566, 0.5306], ["Si", "2i", 0.1254, 0.9069, 0.7806], ["Si", "2i", 0.3741, 0.7181, 0.094], ["Si", "2i", 0.3739, 0.9688, 0.3436], ["Si", "2i", 0.3753, 0.4688, 0.5934], ["Si", "2i", 0.3755, 0.7197, 0.8431], ["Si", "2i", 0.3754, 0.2176, 0.3454], ["Si", "2i", 0.3764, 0.2183, 0.5944], ["Si", "2i", 0.3756, 0.9673, 0.0938], ["Si", "2i", 0.3791, 0.47, 0.841]], "relaxed_in": "r²SCAN", "starting_structure": "a calculated one from the Open Quantum Materials Database"}, "ground_state": {"method": "r²SCAN", "program": "dft", "energy_above_hull_meV_per_atom": 2, "magnetic_order": "none"}, "notes_on_the_results": {"notes": ["By Löwdin's projections, Ge's p orbital along the axis of Vzz holds 0.92 electrons, and the two across it 0.94 each on average. These counts move charge from anions to cations, so they compare only between sites with like neighbours, and to about 0.03 electron. In our tests an imbalance of under 0.2 electron followed the gradient poorly.", "Where the asymmetry is near 1, Vzz's sign and axis say little.", "The remaining notes are on the crystal's structure and ground state.", "At its size, the gap in r²SCAN is typically 20 to 40% too narrow, by our tests, and can be under half the real one."]}, "run_times": {"this_property": ["r²SCAN single point with electric field gradients (32 atoms, 80 k-points): 15 s on 16 vCPUs (AMD EPYC).", "r²SCAN single point (32 atoms, 80 k-points): 28 s on 16 vCPUs (AMD EPYC).", "Together these used 11 vCPU-minutes."]}}